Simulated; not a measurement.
{"formula": "La4Fe3IrSi4", "space_group": "P-4m2", "property": "relaxed structure and formation energy", "method": {"name": "r²SCAN", "program": "dft", "known_error": "On magnetic metals in our tests, it missed measured formation enthalpies by 0.08 eV per atom and volumes by 2% on average. Its competing phases and elements may have used any of our builds. Put on one zero, their energies agreed within 0.13 meV per atom in nine of ten, but about one magnetic run in fifty ended in another state."}, "notes": ["A learned potential took the relaxation's first steps, and DFT finished it. No distortion of lower symmetry was looked for, except any that an order of spins or orbitals brings, so the crystal may be unstable against one.", "The values with spin–orbit coupling rest on a further run, with no atom moved and the spins started along c. All the others leave it out.", "The hull is built from a list of measured and predicted phases of these elements, in the same method. Most of those were relaxed by a learned potential and then loosely by DFT, which in a few left the potential's cell as it was.", "In our tests the cohesive energies of 22 transition metals missed by 0.4 eV per atom on average, and a compound carries its elements' errors in proportion.", "The states at the Fermi level are averaged over about 0.1 eV.", "A label such as La1 counts that element's sites, in the structure's order.", "Our list of phases has no other structure of this formula, so none was compared.", "r²SCAN puts the magnetic metals Cr, Fe and Co too low in energy beside many of their compounds, so one that has been made can seem unstable, most of all where that element is among its competing phases. In our tests, the formation energies of CoSb, Co₂P, Zr₂Co, HfCo₂, FeGe, FeSi and Cr₃Si lay about 0.1 to 0.2 eV per atom above measured ones, but those of Pt's alloys with Cr or Fe (CrPt₃, FePt, FePt₃ and Fe₃Pt) lay about as far below.", "r²SCAN can give a metal moments that are too large, or that the real one lacks, and can choose the wrong order."], "caution": "Some of these results are doubtful; see the notes after them.", "values": {"formation_energy_eV_per_atom": -0.603, "energy_above_hull_meV_per_atom": 76, "cohesive_energy_eV_per_atom": 5.23, "band_gap_eV": 0.0, "states_at_fermi_level_per_eV_per_atom": 0.67, "unenhanced_sommerfeld_coefficient_mJ_per_K2_per_mol_of_atoms": 1.59, "density_g_per_cm3": 6.86, "volume_Å3_per_atom": 20.72, "magnetic_order": "antiferromagnetic", "kind_of_order_is_decided_in_this_method": true, "net_moment_μB_per_formula_unit": 0.0, "formation_energy_with_spin_orbit_eV_per_atom": -0.603, "band_gap_with_spin_orbit_eV": 0.0, "states_at_fermi_level_with_spin_orbit_per_eV_per_atom": 0.67, "dimensions_of_bonding": 3, "is_polar": false, "nearest_neighbours_Å": {"Fe–Si": 2.39, "Ir–Si": 2.39, "La–Fe": 3.08}, "neighbours": {"La1": "4 Fe at 3.08 Å, 6 Si (4 at 3.10, 1 at 3.53 and 1 at 3.78 Å) and 4 La at 3.97 Å", "La2": "2 Fe at 3.09 Å, 2 Ir at 3.09 Å, 6 Si (4 at 3.12, 1 at 3.50 and 1 at 3.73 Å) and 4 La at 3.97 Å", "Fe1 and Fe2": "4 Si at 2.41 Å, 4 Fe at 2.92 Å and 4 La at 3.08 Å", "Fe3": "4 Si at 2.39 Å, 4 Ir at 2.92 Å and 4 La at 3.09 Å", "Ir": "4 Si at 2.39 Å, 4 Fe at 2.92 Å and 4 La at 3.09 Å", "Si1": "2 Fe at 2.39 Å, 2 Ir at 2.39 Å, 6 La (4 at 3.12, 1 at 3.50 and 1 at 3.78 Å) and 4 Si at 3.79 Å", "Si2": "4 Fe at 2.41 Å and 6 La (4 at 3.10, 1 at 3.53 and 1 at 3.73 Å)"}, "lowest_mixture_of_other_formulas": [{"formula": "LaSi", "space_group": "Cmcm", "share_of_atoms": 0.5, "formation_energy_eV_per_atom": -0.809, "structure_is_from": "the Materials Project"}, {"formula": "LaIrSi", "space_group": "P2_13", "share_of_atoms": 0.25, "formation_energy_eV_per_atom": -1.099, "structure_is_from": "the Materials Project"}, {"formula": "Fe", "share_of_atoms": 0.25}], "energy_above_that_mixture_meV_per_atom": 76}, "structure": {"cell": {"a": 4.135, "c": 14.541}, "sites": [["La", "2g", 0, 0.5, 0.1571], ["La", "2g", 0, 0.5, 0.6578], ["Fe", "1a", 0, 0, 0], ["Fe", "1b", 0.5, 0.5, 0], ["Fe", "1c", 0.5, 0.5, 0.5], ["Ir", "1d", 0, 0, 0.5], ["Si", "2g", 0, 0.5, 0.417], ["Si", "2g", 0, 0.5, 0.9146]], "relaxed_in": "r²SCAN", "before_relaxation": {"source": "a calculated one, made by putting other elements into a structure from the Materials Project or the Crystallography Open Database and relaxing it with the learned potential PET-OMat", "space_group": "P-4m2", "cell": {"a": 4.092, "c": 14.785}, "sites": [["La", "2g", 0, 0.5, 0.1494], ["La", "2g", 0, 0.5, 0.6605], ["Fe", "1a", 0, 0, 0], ["Fe", "1b", 0.5, 0.5, 0], ["Fe", "1c", 0.5, 0.5, 0.5], ["Ir", "1d", 0, 0, 0.5], ["Si", "2g", 0, 0.5, 0.416], ["Si", "2g", 0, 0.5, 0.9249]]}}, "notes_on_the_results": {"notes": ["The formation energy is relative to double hcp La, ferromagnetic bcc Fe, fcc Ir and diamond Si.", "In its magnetic order, a distortion strains the crystal by up to 0.5%, which is averaged out in the structure that is given."]}, "run_times": {"relaxation_and_ground_state": ["The learned potential PET-OMat, first guess at the structure, which DFT may not use (12 atoms): 7 s on 4 vCPUs (AMD EPYC).", "r²SCAN single point, 9 runs (12 atoms): from 20 s (196 k-points, light settings) to 65 s (256 k-points, spin-polarised, light settings) on 4 vCPUs (AMD EPYC), summing to 7.0 min.", "r²SCAN single point, 21 runs (spin-polarised): from 10 s (12 atoms, 243 k-points, light settings) to 2.9 min (24 atoms, 128 k-points, light settings) on 16 vCPUs (AMD EPYC), summing to 22 min.", "r²SCAN relaxation, 2 runs (12 atoms, 243 k-points, spin-polarised, 6 steps): 2.6 to 3.4 min each on 16 vCPUs (AMD EPYC).", "r²SCAN single point, 3 runs (12 atoms, spin-polarised, light settings): from 2.7 min (196 k-points) to 3.5 min (256 k-points) on 4 vCPUs (AMD EPYC), summing to 9.4 min.", "r²SCAN single point, 2 runs (spin-polarised): 1.9 min (24 atoms, 100 k-points, light settings) and 2.8 min (12 atoms, 392 k-points) on 16 vCPUs (AMD EPYC).", "r²SCAN relaxation, 9 runs (spin-polarised): from 36 s (12 atoms, 243 k-points, 4 steps) to 5.9 min (48 atoms, 75 k-points, 7 steps) on 16 vCPUs (AMD EPYC), summing to 16 min.", "r²SCAN single point with band energies (24 atoms, 196 k-points, bands at 120 k-points, spin-polarised): 3.6 min on 16 vCPUs (AMD EPYC).", "r²SCAN single point with density of states (24 atoms, 36 k-points, 288-point k-mesh for the density of states, spin-polarised): 78 s on 16 vCPUs (AMD EPYC).", "r²SCAN+SOC single point with density of states (24 atoms, 36 k-points, 288-point k-mesh for the density of states): 4.2 min on 16 vCPUs (AMD EPYC).", "Together these used 17 vCPU-hours."]}}